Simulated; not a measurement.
{"formula": "MgIr2O6", "space_group": "P4_2/mnm", "property": "surface energy and work function", "of": {"face": "(0 0 1)", "terminations": ["IrO2, with IrO2 at 1.50 Å beneath it as cut", "MgO2, with IrO2 at 1.57 Å beneath it as cut"]}, "method": {"name": "r²SCAN on a slab", "program": "dft", "known_error": "In our r²SCAN tests on four faces of Fe and Ni, work functions were 0.25 to 1.0 eV too low, and Fe's mean surface energy matched measurement; other magnets' are untested."}, "notes": ["The slab was started in the crystal's magnetic order, and no other was tried at the face.", "The surface stress is rough: in our test on one face of a metal, it went from 0.8 to 1.9 N/m with the mesh and the thickness.", "The moments are sizes, for each element's outermost atoms, however deep those lie. Each is within a sphere whose radius is about 0.4 of its atom's shortest bond, so a change in that bond at the face changes the value by that alone.", "The cut breaks 9.8 Ir–O (1.96 Å) and 9.8 Mg–O (2.02 Å) bonds per nm², for the two new faces together.", "The slab's two sides differ, so its energy and stress are their means, and any pair of numbers is in the order of the terminations.", "The slab is bare and stoichiometric. A learned potential (PET-OMat) chose its cut and starting positions, from which r²SCAN relaxed it, with its middle held. A reconstruction may have been missed, and no other thickness was tried.", "The values leave out spin–orbit coupling.", "The remaining notes are on the crystal's structure and ground state.", "Without a U, r²SCAN can turn an insulating oxide or halide with moments into a metal.", "The magnetic orders were compared without spin–orbit coupling, which is strong on Ir, and can change which is lowest.", "r²SCAN can give a metal moments that are too large, or that the real one lacks, and can choose the wrong order."], "caution": "The crystal's structure or ground state is in some doubt; see the notes after the results.", "structure": {"cell": {"a": 4.519, "c": 9.289}, "sites": [["Mg", "2a", 0, 0, 0], ["Ir", "4e", 0, 0, 0.3318], ["O", "4f", 0.3137, 0.3137, 0], ["O", "8j", 0.3008, 0.3008, 0.3306]], "relaxed_in": "r²SCAN", "starting_structure": "a guess, made by putting other elements into another crystal's structure, and relaxing or resizing it with learned potentials", "slab": {"atoms": 36, "thickness_A": 18.6, "surface_cell": {"a": 4.52, "b": 4.52, "gamma": 90.0}}}, "values": {"mean_surface_energy_J_per_m2": 2.15, "work_function_eV": [4.98, 4.32], "mean_tensile_surface_stress_averaged_over_directions_N_per_m": -1.2, "outer_atoms_move_out_from_slab_middle_A": [{"Ir": -0.19, "O": -0.01}, {"Mg": -0.16, "O": -0.16}], "moment_within_spheres_of_topmost_atoms_μB": [{"Ir": 0.26}, {"Ir": 0.76}], "their_moment_within_spheres_in_the_crystal_μB": [{"Ir": 0.38}, {"Ir": 0.38}]}, "ground_state": {"method": "r²SCAN", "program": "dft", "energy_above_hull_meV_per_atom": 0, "magnetic_order": "antiferromagnetic"}, "notes_on_the_results": {"notes": ["Another cut of this face gives 1.95 J/m².", "The remaining notes are on the crystal's structure and ground state.", "Spin–orbit coupling takes the ground state's density of states at the Fermi level from 0.22 to 0.16 per eV per atom.", "By the formula's charges, its Ir has four 5d electrons, and in an octahedron spin–orbit coupling usually leaves such an ion with no moment (J = 0). So the real crystal may well have no moments on Ir, and no order of them. In our tests K₂OsBr₆ and Ba₂YIrO₆ kept their moments even with the coupling, though both are really non-magnetic (Warzanowski et al., doi:10.1103/PhysRevB.108.125120, 2023; and Hammerath et al., arXiv:1707.06027, 2017).", "Spin–orbit coupling takes the ground state's largest spin moment from 0.38 to 0.14 μB."]}, "run_times": {"this_property": ["The learned potential PET-OMat, first guess at the structure, which DFT may not use (18 atoms): 10 s on 4 vCPUs (AMD EPYC).", "The learned potential PET-OMat, screening and relaxations of candidate slabs, 4 runs: from 90 s (at most 96 atoms, 1 face) to 6.1 min (at most 96 atoms, 10 faces) on 16 vCPUs (AMD EPYC), summing to 14 min.", "r²SCAN relaxation in a fixed cell, 5 runs (spin-polarised, cell with vacuum): from 63 s (36 atoms, 64 k-points, 5 steps) to 5.6 min (72 atoms, 32 k-points, 8 steps) on 16 vCPUs (AMD EPYC), summing to 18 min.", "r²SCAN single point, 8 runs (spin-polarised): from 36 s (18 atoms, 1,008 k-points) to 5.7 min (72 atoms, 72 k-points, cell with vacuum) on 16 vCPUs (AMD EPYC), summing to 21 min.", "Together these used 14 vCPU-hours.", "These runs were for 4 cuts of its faces together."]}}